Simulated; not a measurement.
{"material": "Sn on AlAs(110)", "family": "semiconductors under one contact", "design": {"semiconductor": "AlAs", "face": "(110)", "contact": "Sn"}, "name": "Sn on AlAs(110)", "semiconductor": "AlAs", "semiconductor_face": "(110)", "contact": "Sn", "contact_structure": "white tin", "contact_space_group": "I4_1/amd", "spin": "none, so any magnetic order is left out", "terminating_element": null, "segregated_element": null, "method": "Periodic cells of alternating semiconductor and contact, each with two interfaces and its own orientation of the contact, which takes the strain. The learned potential PET-MAD chose each cell's endings and arrangement. Our DFT code then relaxed all but the semiconductor's middle in r²SCAN (PAW, 480 eV). A barrier joins r²SCAN's Fermi level to the bulk's HSE06 band edges through the electrostatic potential in that middle, with spin–orbit coupling in the valence edge. It and the interface energy are means of the cell's two interfaces. The interface energy is against the bulk semiconductor and the strained contact, whose strain energy is the learned potential's, at the chemical potentials given, which are in the middle of any range that is left free, and against the pure element for any added atoms. That with no reservoir has each cell at the potentials that favour it least, of those that the two crystals allow. A relaxation has settled once its forces are under 0.12 eV/Å and the next step promises under 0.03 eV, or once they are under 0.35 eV/Å and two steps have gained under 0.03 eV.", "check_against_measurements": {"summary": "The calculated electron barriers were compared with 84 published values, for cleanly laid metals and a few silicides on 16 semiconductors, and their difference between two semiconductors under one contact was 0.42 eV off (root mean square), or 0.38 eV without two partly finished cases. Diamond, SiC, GaN and ZnO were then set aside, as their barriers had been 0.6 to 1.2 eV off in separate checks of changing the contact, and on the other eleven it was 0.30 eV off, against 0.58 eV for predicting none, with barriers that were 0.16 eV too low on average, and nearly 0.4 eV on ZnS, ZnTe and CdTe. The difference between two contacts on one III–V crystal was worse than predicting none, and so was that between two nitrides or other such compounds on Si or Ge. On Ge, counting a later comparison, six of the seven contacts that were calculated under 0.35 eV measure 0.49 to 0.60. The ordered alloys, InAs, GaSb, AlSb, AlP, BP, BAs, BeTe, CdSe, the polar faces of CdS, compound contacts on any of these but Si and Ge, hole barriers, interface energies and the effect of changing the face are unchecked.", "properties": {"electron barrier": {"bar": "missed, with an error in a change of 0.42 eV, against a bar of 0.40 and 1.50 for predicting no change, once two partly finished cases are counted", "least_change_taken_as_resolved": "0.45 eV"}}, "failed": {"a barrier's change between two contacts on one III–V crystal": "an error in a change of 0.22 eV, against a bar of 0.40 and 0.17 for predicting no change", "a barrier's change between two nitrides or other such compounds on Si or Ge": "an error in a change of 0.36 eV, against a bar of 0.40 and 0.26 for predicting no change"}}, "notes": ["arsenic's chemical potential is against its layers as r²SCAN relaxed them, which lie much further apart than in grey arsenic", "every interface is clean and at 0 K; the search lets the outer 3 to 4 Å of each crystal mix, which for a reactive metal can take up most or all of the contact, as that may be only 11 Å thick", "the search is short and can miss the lowest arrangement, and the barriers have no image lowering or band bending", "the k-mesh is shifted to leave out the zone's centre, so states at a band's very edge aren't sampled; a negative barrier means that the Fermi level lies in the band, and its size is rough", "VASP supplied the band edges' small steps from the k-mesh to the true extrema, and the spin–orbit shift"], "caution": "Some of these results are doubtful; see the notes after them.", "electron_barrier_eV": 0.8, "hole_barrier_eV": 1.19, "hse06_band_gap_eV": 1.99, "interface_energy_J_per_m2": 0.66, "interface_energy_with_no_reservoir_J_per_m2": 0.75, "values_are": "means over the cells", "cells_without_a_result": 0, "barrier_standard_error_eV": 0.07, "barrier_standard_error_is": "from the 0.14 eV by which such a contact's cells usually scatter", "chemical_potentials_against_the_elements_eV": {"Al": -0.63, "As": -0.63, "Sn": 0.0}, "cells": [{"contact_face": "(100)", "contact_strains_percent": [2.9, -1.5], "area_angstrom2": 113.9, "formula": "Al62As65Sn61", "electron_barrier_eV": 0.84, "hole_barrier_eV": 1.15, "interface_energy_J_per_m2": 0.64, "rough_electron_barriers_at_the_semiconductors_upper_and_lower_faces_from_the_field_in_its_middle_eV": [0.93, 0.75], "k_mesh": [4, 2, 1], "largest_force_eV_per_angstrom": 0.079, "relaxation_settled": true, "thickest_mixed_layer_angstrom": 0.0, "contact_atoms": 61, "contact_atoms_over_3.6_angstrom_from_the_semiconductors": 42, "structure_from_the_learned_potential": {"lattice_angstrom": [[-8.028, 5.676, 0.0], [-4.014, -11.353, 0.0], [-0.17, 0.538, 42.107]], "species": ["Sn", "Sn", "Sn", "Sn", "Sn", "Sn", "Sn", "Sn", "Sn", "Sn", "Sn", "Sn", "Sn", "Sn", "Sn", "Sn", "Sn", "Sn", "Sn", "Sn", "Sn", "Sn", "Sn", "Sn", "As", "Al", "Al", "As", "As", "As", "Al", "As", "As", "As", "As", "Al", "Al", "As", "Al", "Al", "As", "Al", "Al", "Al", "Al", "Al", "Al", "As", "As", "As", "As", "As", "Al", "As", "Al", "As", "Al", "As", "Al", "As", "Al", "As", "Al", "As", "Al", "As", "Al", "As", "Al", "As", "Al", "As", "Al", "As", "Al", "As", "Al", "As", "Al", "As", "Al", "As", "Al", "As", "Al", "As", "Al", "As", "Al", "As", "Al", "As", "Al", "As", "Al", "As", "Al", "As", "Al", "As", "Al", "As", "Al", "As", "Al", "As", "Al", "As", "Al", "As", "Al", "As", "Al", "As", "Al", "As", "Al", "As", "Al", "As", "Al", "As", "As", "As", "As", "As", "As", "Al", "Al", "Al", "Al", "Al", "Al", "Al", "Al", "As", "Al", "Al", "As", "As", "As", "As", "As", "Al", "Al", "As", "As", "As", "Al", "Al", "As", "Sn", "Sn", "Sn", "Sn", "Sn", "Sn", "Sn", "Sn", "Sn", "Sn", "Sn", "Sn", "Sn", "Sn", "Sn", "Sn", "Sn", "Sn", "Sn", "Sn", "Sn", "Sn", "Sn", "Sn", "Sn", "Sn", "Sn", "Sn", "Sn", "Sn", "Sn", "Sn", "Sn", "Sn", "Sn", "Sn", "Sn"], "cartesian_positions_angstrom": [[-6.298, -0.749, -18.14], [-8.801, 0.682, -18.467], [-9.161, -4.628, -17.349], [-1.692, -0.9, -18.229], [-3.98, 1.01, -18.254], [-3.82, -4.127, -18.204], [-12.053, -4.146, -18.227], [-5.414, 3.826, -17.919], [-4.406, -7.06, -17.35], [-6.455, -3.426, -17.128], [-6.956, -7.87, -16.273], [-7.888, 3.007, -16.395], [-9.762, -1.275, -15.995], [-2.895, -2.508, -15.937], [-8.092, 5.414, -14.659], [-7.75, -5.889, -14.308], [-9.96, -4.077, -14.504], [-4.406, -0.42, -14.495], [-2.292, 1.477, -14.344], [-5.772, -3.898, -14.366], [-7.241, 0.443, -14.366], [-3.239, -5.234, -14.111], [-6.074, 2.5, -12.387], [-2.107, -3.137, -12.286], [-8.076, 4.259, -12.176], [-5.957, -8.486, -12.076], [-9.958, -2.699, -12.109], [-8.021, -7.157, -12.01], [-3.955, -7.006, -12.096], [-7.981, -1.223, -12.132], [-6.073, -2.725, -11.976], [-4.052, -1.374, -11.992], [-10.035, -4.231, -10.14], [-1.961, 1.455, -10.054], [-6.041, -4.281, -10.07], [-8.026, 5.679, -10.097], [-8.065, -5.673, -10.032], [-6.017, 1.396, -9.969], [-3.965, 0.049, -10.002], [-4.023, -5.703, -10.024], [-2.002, -4.305, -9.925], [-8.013, -0.03, -10.001], [-10.044, -2.864, -8.047], [-6.022, -2.862, -8.037], [-6.009, -8.514, -8.015], [-6.016, 2.866, -8.002], [-2.0, -2.802, -7.99], [-8.016, 4.283, -8.067], [-8.02, -7.093, -8.034], [-4.016, -1.418, -8.038], [-4.011, -7.107, -8.022], [-8.031, -1.456, -8.02], [-4.014, 0.0, -6.021], [-6.021, -4.257, -6.021], [-8.028, -5.676, -6.021], [-6.021, 1.419, -6.021], [0.0, 0.0, -6.021], [-2.007, -4.257, -6.021], [-4.014, -5.676, -6.021], [-6.021, -9.934, -6.021], [-8.028, 0.0, -6.021], [-10.034, -4.257, -6.021], [-6.021, -8.514, -4.014], [-4.014, -1.419, -4.014], [-6.021, -2.838, -4.014], [-8.028, -7.095, -4.014], [-10.034, -2.838, -4.014], [-8.028, 4.257, -4.014], [-2.007, -2.838, -4.014], [-4.014, -7.095, -4.014], [-6.021, 2.838, -4.014], [-8.028, -1.419, -4.014], [-4.014, -5.676, -2.007], [-2.007, 1.419, -2.007], [-4.014, 0.0, -2.007], [-6.021, -4.257, -2.007], [-8.028, 0.0, -2.007], [-10.034, -4.257, -2.007], [0.0, 0.0, -2.007], [-2.007, -4.257, -2.007], [-8.028, -5.676, -2.007], [-6.021, 1.419, -2.007], [-2.007, -2.838, 0.0], [-4.014, -7.095, 0.0], [-6.021, -8.514, 0.0], [-4.014, -1.419, 0.0], [-6.021, 2.838, 0.0], [-8.028, -1.419, 0.0], [-10.034, -2.838, 0.0], [-8.028, 4.257, 0.0], [-6.021, -2.838, 0.0], [-8.028, -7.095, 0.0], [0.0, 0.0, 2.007], [-2.007, -4.257, 2.007], [-4.014, -5.676, 2.007], [-2.007, 1.419, 2.007], [-8.028, -5.676, 2.007], [-6.021, 1.419, 2.007], [-8.028, 0.0, 2.007], [-10.034, -4.257, 2.007], [-4.014, 0.0, 2.007], [-6.021, -4.257, 2.007], [-10.034, -2.838, 4.014], [-8.028, 4.257, 4.014], [-2.007, -2.838, 4.014], [-4.014, -7.095, 4.014], [-6.021, -2.838, 4.014], [-8.028, -7.095, 4.014], [-6.021, 2.838, 4.014], [-8.028, -1.419, 4.014], [-6.021, -8.514, 4.014], [-4.014, -1.419, 4.014], [-8.028, 0.0, 6.021], [-10.034, -4.257, 6.021], [0.0, 0.0, 6.021], [-2.007, -4.257, 6.021], [-4.014, 0.0, 6.021], [-6.021, -4.257, 6.021], [-8.028, -5.676, 6.021], [-6.021, 1.419, 6.021], [-4.014, -5.676, 6.021], [-2.007, 1.419, 6.021], [-8.044, -1.45, 8.019], [-4.011, -1.441, 8.032], [-8.014, 4.284, 8.048], [-8.025, -7.067, 8.049], [-4.024, -7.102, 8.045], [-6.004, 2.874, 7.972], [-1.994, -2.823, 8.012], [-6.034, -8.511, 8.03], [-6.031, -2.85, 8.027], [-10.048, -2.863, 8.069], [-8.025, 0.019, 9.972], [-7.988, 5.735, 10.049], [-3.973, -0.041, 10.046], [-5.98, 1.348, 9.869], [-4.045, -5.647, 10.028], [-8.1, -5.669, 10.081], [-2.019, -4.278, 9.995], [-2.006, 1.42, 10.05], [-6.074, -4.255, 10.062], [-10.025, -4.161, 10.181], [-8.024, 4.136, 11.927], [-6.082, -2.699, 11.962], [-6.068, 2.674, 11.866], [-3.954, -1.484, 12.086], [-8.124, -7.21, 12.05], [-4.091, -7.036, 12.066], [-1.994, -2.957, 12.042], [-6.023, -8.538, 12.07], [-7.885, -1.059, 12.156], [-9.919, -2.841, 12.701], [-6.585, 0.833, 13.785], [-7.699, 5.223, 14.314], [-6.617, -3.959, 14.282], [-8.772, -5.857, 14.262], [-1.843, 1.439, 14.396], [-4.497, -5.824, 14.395], [-2.051, -4.241, 14.466], [-4.105, -0.378, 14.56], [-9.76, -1.254, 15.718], [-7.633, 2.659, 15.791], [-4.779, 3.531, 16.462], [-4.645, -8.093, 16.268], [-3.232, -2.449, 16.427], [-7.124, -2.265, 16.521], [-1.462, -0.699, 18.042], [-10.467, -6.196, 18.311], [-10.27, -0.184, 18.445], [-8.113, -4.055, 18.535], [-3.591, 1.421, 18.228], [-11.066, -3.202, 18.682], [-5.944, -0.326, 18.369], [-6.493, -6.436, 17.83], [-4.554, -4.15, 18.408], [-8.048, 1.632, 18.455], [-4.868, -9.596, 20.93], [-9.686, -0.604, 21.311], [-9.65, -6.52, 21.186], [-6.539, -1.12, 21.143], [-6.808, -7.417, 20.5], [-4.146, -2.812, 21.016], [-4.8, 1.632, 21.016], [-4.62, -5.919, 21.856], [-1.748, -1.091, 20.976], [-9.993, -3.44, 21.858], [-7.698, 2.564, 21.21], [-7.154, -4.088, 21.3]]}, "structure_relaxed_in_r2scan": {"lattice_angstrom": [[-8.028, 5.676, 0.0], [-4.014, -11.353, 0.0], [-0.224, 0.558, 42.088]], "species": ["Sn", "Sn", "Sn", "Sn", "Sn", "Sn", "Sn", "Sn", "Sn", "Sn", "Sn", "Sn", "Sn", "Sn", "Sn", "Sn", "Sn", "Sn", "Sn", "Sn", "Sn", "Sn", "Sn", "Sn", "As", "Al", "Al", "As", "As", "As", "Al", "As", "As", "As", "As", "Al", "Al", "As", "Al", "Al", "As", "Al", "Al", "Al", "Al", "Al", "Al", "As", "As", "As", "As", "As", "Al", "As", "Al", "As", "Al", "As", "Al", "As", "Al", "As", "Al", "As", "Al", "As", "Al", "As", "Al", "As", "Al", "As", "Al", "As", "Al", "As", "Al", "As", "Al", "As", "Al", "As", "Al", "As", "Al", "As", "Al", "As", "Al", "As", "Al", "As", "Al", "As", "Al", "As", "Al", "As", "Al", "As", "Al", "As", "Al", "As", "Al", "As", "Al", "As", "Al", "As", "Al", "As", "Al", "As", "Al", "As", "Al", "As", "Al", "As", "Al", "As", "As", "As", "As", "As", "As", "Al", "Al", "Al", "Al", "Al", "Al", "Al", "Al", "As", "Al", "Al", "As", "As", "As", "As", "As", "Al", "Al", "As", "As", "As", "Al", "Al", "As", "Sn", "Sn", "Sn", "Sn", "Sn", "Sn", "Sn", "Sn", "Sn", "Sn", "Sn", "Sn", "Sn", "Sn", "Sn", "Sn", "Sn", "Sn", "Sn", "Sn", "Sn", "Sn", "Sn", "Sn", "Sn", "Sn", "Sn", "Sn", "Sn", "Sn", "Sn", "Sn", "Sn", "Sn", "Sn", "Sn", "Sn"], "cartesian_positions_angstrom": [[-6.284, -0.718, -18.086], [-8.812, 0.682, -18.481], [-9.14, -4.626, -17.418], [-1.64, -0.886, -18.193], [-3.922, 1.019, -18.162], [-3.761, -4.176, -18.144], [-11.975, -4.124, -18.23], [-5.406, 3.82, -17.915], [-4.342, -7.031, -17.315], [-6.444, -3.441, -17.172], [-6.917, -7.863, -16.275], [-7.881, 3.024, -16.34], [-9.634, -1.224, -15.978], [-2.86, -2.468, -15.955], [-8.102, 5.44, -14.645], [-7.796, -5.923, -14.311], [-9.95, -4.047, -14.554], [-4.441, -0.438, -14.508], [-2.335, 1.469, -14.339], [-5.802, -3.937, -14.386], [-7.315, 0.377, -14.35], [-3.277, -5.265, -14.126], [-6.074, 2.512, -12.384], [-2.11, -3.138, -12.305], [-8.087, 4.273, -12.171], [-5.985, -8.497, -12.077], [-9.98, -2.717, -12.128], [-8.027, -7.148, -11.983], [-3.983, -7.023, -12.098], [-8.0, -1.238, -12.119], [-6.072, -2.739, -11.998], [-4.059, -1.37, -12.0], [-10.044, -4.226, -10.135], [-1.973, 1.45, -10.048], [-6.037, -4.274, -10.063], [-8.032, 5.677, -10.096], [-8.064, -5.656, -10.029], [-6.026, 1.39, -9.963], [-3.975, 0.039, -10.008], [-4.027, -5.705, -10.032], [-2.009, -4.306, -9.925], [-8.022, -0.031, -9.998], [-10.05, -2.863, -8.056], [-6.022, -2.86, -8.042], [-6.016, -8.512, -8.024], [-6.021, 2.865, -8.01], [-2.004, -2.805, -8.002], [-8.021, 4.283, -8.059], [-8.026, -7.088, -8.031], [-4.02, -1.417, -8.029], [-4.016, -7.103, -8.018], [-8.035, -1.456, -8.011], [-4.014, 0.0, -6.021], [-6.021, -4.257, -6.021], [-8.028, -5.676, -6.021], [-6.021, 1.419, -6.021], [0.0, 0.0, -6.021], [-2.007, -4.257, -6.021], [-4.014, -5.676, -6.021], [-6.021, -9.934, -6.021], [-8.028, 0.0, -6.021], [-10.034, -4.257, -6.021], [-6.021, -8.514, -4.014], [-4.014, -1.419, -4.014], [-6.021, -2.838, -4.014], [-8.028, -7.095, -4.014], [-10.034, -2.838, -4.014], [-8.028, 4.257, -4.014], [-2.007, -2.838, -4.014], [-4.014, -7.095, -4.014], [-6.021, 2.838, -4.014], [-8.028, -1.419, -4.014], [-4.014, -5.676, -2.007], [-2.007, 1.419, -2.007], [-4.014, 0.0, -2.007], [-6.021, -4.257, -2.007], [-8.028, 0.0, -2.007], [-10.034, -4.257, -2.007], [0.0, 0.0, -2.007], [-2.007, -4.257, -2.007], [-8.028, -5.676, -2.007], [-6.021, 1.419, -2.007], [-2.007, -2.838, 0.0], [-4.014, -7.095, 0.0], [-6.021, -8.514, 0.0], [-4.014, -1.419, 0.0], [-6.021, 2.838, 0.0], [-8.028, -1.419, 0.0], [-10.034, -2.838, 0.0], [-8.028, 4.257, 0.0], [-6.021, -2.838, 0.0], [-8.028, -7.095, 0.0], [0.0, 0.0, 2.007], [-2.007, -4.257, 2.007], [-4.014, -5.676, 2.007], [-2.007, 1.419, 2.007], [-8.028, -5.676, 2.007], [-6.021, 1.419, 2.007], [-8.028, 0.0, 2.007], [-10.034, -4.257, 2.007], [-4.014, 0.0, 2.007], [-6.021, -4.257, 2.007], [-10.034, -2.838, 4.014], [-8.028, 4.257, 4.014], [-2.007, -2.838, 4.014], [-4.014, -7.095, 4.014], [-6.021, -2.838, 4.014], [-8.028, -7.095, 4.014], [-6.021, 2.838, 4.014], [-8.028, -1.419, 4.014], [-6.021, -8.514, 4.014], [-4.014, -1.419, 4.014], [-8.028, 0.0, 6.021], [-10.034, -4.257, 6.021], [0.0, 0.0, 6.021], [-2.007, -4.257, 6.021], [-4.014, 0.0, 6.021], [-6.021, -4.257, 6.021], [-8.028, -5.676, 6.021], [-6.021, 1.419, 6.021], [-4.014, -5.676, 6.021], [-2.007, 1.419, 6.021], [-8.051, -1.444, 8.014], [-4.019, -1.441, 8.024], [-8.022, 4.281, 8.041], [-8.025, -7.065, 8.045], [-4.032, -7.097, 8.037], [-6.006, 2.878, 7.973], [-2.003, -2.826, 8.02], [-6.036, -8.514, 8.036], [-6.04, -2.848, 8.033], [-10.055, -2.857, 8.067], [-8.034, 0.017, 9.978], [-8.005, 5.722, 10.054], [-3.993, -0.045, 10.045], [-5.994, 1.351, 9.852], [-4.062, -5.64, 10.022], [-8.099, -5.666, 10.081], [-2.03, -4.281, 9.992], [-2.022, 1.407, 10.04], [-6.084, -4.241, 10.063], [-10.037, -4.17, 10.16], [-8.04, 4.125, 11.927], [-6.103, -2.71, 11.998], [-6.07, 2.67, 11.866], [-3.964, -1.494, 12.071], [-8.125, -7.207, 12.038], [-4.122, -7.039, 12.034], [-2.015, -2.972, 12.053], [-6.04, -8.556, 12.067], [-7.906, -1.05, 12.166], [-9.966, -2.864, 12.694], [-6.579, 0.802, 13.773], [-7.721, 5.203, 14.33], [-6.694, -3.974, 14.316], [-8.788, -5.929, 14.297], [-1.848, 1.454, 14.413], [-4.585, -5.833, 14.353], [-2.176, -4.271, 14.47], [-4.091, -0.382, 14.548], [-9.716, -1.213, 15.776], [-7.677, 2.588, 15.76], [-4.816, 3.418, 16.442], [-4.593, -8.057, 16.262], [-3.297, -2.447, 16.448], [-7.043, -2.183, 16.501], [-1.499, -0.732, 18.048], [-10.529, -6.272, 18.265], [-10.31, -0.181, 18.485], [-7.9, -3.976, 18.624], [-3.502, 1.485, 18.311], [-10.935, -3.254, 18.612], [-5.903, -0.257, 18.404], [-6.562, -6.483, 17.786], [-4.618, -4.107, 18.475], [-8.086, 1.666, 18.459], [-4.729, -9.472, 20.923], [-9.524, -0.575, 21.324], [-9.731, -6.498, 21.136], [-6.445, -1.112, 21.175], [-6.867, -7.429, 20.495], [-4.038, -2.832, 21.086], [-4.84, 1.617, 21.062], [-4.504, -6.079, 21.811], [-1.731, -0.966, 21.012], [-9.824, -3.458, 21.729], [-7.73, 2.598, 21.196], [-6.932, -4.119, 21.467]]}}, {"contact_face": "(100)", "contact_strains_percent": [0.8, -3.5], "area_angstrom2": 91.1, "formula": "Al52As52Sn46", "electron_barrier_eV": 0.84, "hole_barrier_eV": 1.15, "interface_energy_J_per_m2": 0.7, "k_mesh": [6, 2, 1], "largest_force_eV_per_angstrom": 0.074, "relaxation_settled": true, "thickest_mixed_layer_angstrom": 0.0, "contact_atoms": 46, "contact_atoms_over_3.6_angstrom_from_the_semiconductors": 30, "structure_from_the_learned_potential": {"lattice_angstrom": [[0.0, 5.676, 0.0], [-16.055, 0.0, 0.0], [-7.787, 2.849, 40.973]], "species": ["Sn", "Sn", "Sn", "Sn", "Sn", "Sn", "Sn", "Sn", "Al", "As", "Al", "As", "Al", "As", "Al", "As", "As", "As", "Al", "As", "Al", "As", "Al", "Al", "Al", "Al", "Al", "Al", "As", "As", "As", "As", "Al", "As", "Al", "As", "Al", "As", "Al", "As", "Al", "As", "Al", "As", "Al", "As", "Al", "As", "Al", "As", "Al", "As", "Al", "As", "Al", "As", "Al", "As", "Al", "As", "Al", "As", "Al", "As", "Al", "As", "Al", "As", "Al", "As", "Al", "As", "Al", "As", "Al", "As", "Al", "As", "Al", "As", "Al", "As", "Al", "As", "Al", "As", "Al", "As", "As", "As", "As", "As", "Al", "Al", "Al", "Al", "Al", "Al", "As", "Al", "As", "Al", "As", "As", "As", "Al", "As", "Al", "As", "Al", "As", "Al", "Sn", "Sn", "Sn", "Sn", "Sn", "Sn", "Sn", "Sn", "Sn", "Sn", "Sn", "Sn", "Sn", "Sn", "Sn", "Sn", "Sn", "Sn", "Sn", "Sn", "Sn", "Sn", "Sn", "Sn", "Sn", "Sn", "Sn", "Sn", "Sn", "Sn", "Sn", "Sn", "Sn", "Sn", "Sn", "Sn", "Sn", "Sn"], "cartesian_positions_angstrom": [[-2.227, 1.545, -14.435], [-15.995, 5.518, -14.557], [-13.622, 1.466, -14.541], [-4.403, 5.382, -14.312], [-6.533, 1.644, -14.252], [-9.61, 1.848, -14.388], [-11.485, 5.184, -14.52], [-8.264, 4.838, -14.459], [-2.03, 2.883, -12.126], [-16.021, 4.223, -12.179], [-13.969, 2.825, -12.182], [-4.08, 4.212, -11.96], [-6.101, 2.854, -11.894], [-11.972, 4.238, -12.035], [-9.987, 2.84, -11.887], [-8.045, 4.293, -11.846], [-1.984, 1.423, -10.118], [-14.051, 1.43, -10.125], [0.017, 5.661, -10.139], [-6.01, 1.403, -9.954], [-3.997, 5.7, -10.012], [-10.059, 1.388, -9.956], [-12.062, 5.673, -10.044], [-8.033, 5.731, -9.914], [-1.977, 2.819, -8.054], [-14.068, 2.819, -8.056], [-5.996, 2.861, -7.986], [-10.061, 2.856, -7.992], [0.005, 4.273, -8.082], [-3.979, 4.253, -8.031], [-12.072, 4.256, -8.039], [-8.029, 4.233, -7.994], [-12.041, 0.0, -6.021], [-14.048, 1.419, -6.021], [-8.028, 0.0, -6.021], [-10.034, 1.419, -6.021], [-4.014, 0.0, -6.021], [-6.021, 1.419, -6.021], [0.0, 0.0, -6.021], [-2.007, 1.419, -6.021], [-10.034, 2.838, -4.014], [-12.041, 4.257, -4.014], [-6.021, 2.838, -4.014], [-8.028, 4.257, -4.014], [-2.007, 2.838, -4.014], [-4.014, 4.257, -4.014], [-14.048, 2.838, -4.014], [0.0, 4.257, -4.014], [-8.028, 0.0, -2.007], [-10.034, 1.419, -2.007], [-4.014, 0.0, -2.007], [-6.021, 1.419, -2.007], [0.0, 0.0, -2.007], [-2.007, 1.419, -2.007], [-12.041, 0.0, -2.007], [-14.048, 1.419, -2.007], [-6.021, 2.838, 0.0], [-8.028, 4.257, 0.0], [-2.007, 2.838, 0.0], [-4.014, 4.257, 0.0], [-14.048, 2.838, 0.0], [0.0, 4.257, 0.0], [-10.034, 2.838, 0.0], [-12.041, 4.257, 0.0], [-4.014, 0.0, 2.007], [-6.021, 1.419, 2.007], [0.0, 0.0, 2.007], [-2.007, 1.419, 2.007], [-12.041, 0.0, 2.007], [-14.048, 1.419, 2.007], [-8.028, 0.0, 2.007], [-10.034, 1.419, 2.007], [-2.007, 2.838, 4.014], [-4.014, 4.257, 4.014], [-14.048, 2.838, 4.014], [0.0, 4.257, 4.014], [-10.034, 2.838, 4.014], [-12.041, 4.257, 4.014], [-6.021, 2.838, 4.014], [-8.028, 4.257, 4.014], [0.0, 0.0, 6.021], [-2.007, 1.419, 6.021], [-12.041, 0.0, 6.021], [-14.048, 1.419, 6.021], [-8.028, 0.0, 6.021], [-10.034, 1.419, 6.021], [-4.014, 0.0, 6.021], [-6.021, 1.419, 6.021], [-4.012, 4.233, 7.993], [-16.024, 4.256, 8.037], [-8.062, 4.252, 8.03], [-12.048, 4.272, 8.083], [-1.981, 2.856, 7.992], [-6.045, 2.86, 7.988], [-14.031, 2.818, 8.056], [-10.064, 2.818, 8.054], [-4.012, 5.728, 9.915], [-16.039, 5.675, 10.041], [-1.986, 1.388, 9.954], [-8.045, 5.698, 10.011], [-6.034, 1.402, 9.956], [-12.061, 5.661, 10.138], [-14.048, 1.429, 10.123], [-10.058, 1.422, 10.116], [-3.998, 4.292, 11.85], [-2.056, 2.843, 11.884], [-0.074, 4.244, 12.032], [-5.942, 2.852, 11.897], [-7.964, 4.209, 11.958], [-14.136, 2.83, 12.174], [-12.079, 4.225, 12.182], [-10.015, 2.882, 12.123], [-3.758, 4.838, 14.464], [-0.548, 5.181, 14.527], [-2.416, 1.85, 14.388], [-5.496, 1.641, 14.252], [-7.632, 5.387, 14.306], [-14.474, 1.478, 14.536], [-12.102, 5.532, 14.551], [-9.806, 1.548, 14.433], [-2.193, 1.868, 17.336], [-5.603, 1.919, 17.142], [-8.813, 1.799, 17.173], [-11.893, 1.687, 17.988], [-15.031, 1.901, 17.381], [-4.522, 4.726, 17.426], [-7.828, 4.59, 17.145], [-11.2, 4.484, 17.1], [-14.11, 4.718, 17.959], [-1.132, 4.678, 17.506], [-4.026, 4.703, 20.358], [-7.17, 4.681, 20.099], [-10.378, 4.635, 20.793], [-13.632, 4.68, 20.824], [-0.787, 4.704, 20.536], [-6.185, 1.835, 20.15], [-9.44, 1.8, 20.168], [-12.637, 1.851, 20.869], [-15.785, 1.867, 20.614], [-2.971, 1.867, 20.44], [-5.705, 1.887, 23.014], [-8.621, 1.647, 23.854], [-11.988, 1.75, 23.821], [-15.303, 1.894, 23.545], [-2.626, 1.847, 23.47], [-7.919, 4.527, 22.979], [-10.993, 4.636, 23.793], [-14.207, 4.768, 23.831], [-1.565, 4.718, 23.643], [-4.786, 4.748, 23.594]]}, "structure_relaxed_in_r2scan": {"lattice_angstrom": [[0.0, 5.676, 0.0], [-16.055, 0.0, 0.0], [-7.716, 2.833, 40.82]], "species": ["Sn", "Sn", "Sn", "Sn", "Sn", "Sn", "Sn", "Sn", "Al", "As", "Al", "As", "Al", "As", "Al", "As", "As", "As", "Al", "As", "Al", "As", "Al", "Al", "Al", "Al", "Al", "Al", "As", "As", "As", "As", "Al", "As", "Al", "As", "Al", "As", "Al", "As", "Al", "As", "Al", "As", "Al", "As", "Al", "As", "Al", "As", "Al", "As", "Al", "As", "Al", "As", "Al", "As", "Al", "As", "Al", "As", "Al", "As", "Al", "As", "Al", "As", "Al", "As", "Al", "As", "Al", "As", "Al", "As", "Al", "As", "Al", "As", "Al", "As", "Al", "As", "Al", "As", "Al", "As", "As", "As", "As", "As", "Al", "Al", "Al", "Al", "Al", "Al", "As", "Al", "As", "Al", "As", "As", "As", "Al", "As", "Al", "As", "Al", "As", "Al", "Sn", "Sn", "Sn", "Sn", "Sn", "Sn", "Sn", "Sn", "Sn", "Sn", "Sn", "Sn", "Sn", "Sn", "Sn", "Sn", "Sn", "Sn", "Sn", "Sn", "Sn", "Sn", "Sn", "Sn", "Sn", "Sn", "Sn", "Sn", "Sn", "Sn", "Sn", "Sn", "Sn", "Sn", "Sn", "Sn", "Sn", "Sn"], "cartesian_positions_angstrom": [[-2.171, 1.58, -14.502], [-16.009, 5.416, -14.691], [-13.691, 1.489, -14.554], [-4.338, 5.411, -14.295], [-6.577, 1.567, -14.23], [-9.575, 1.912, -14.381], [-11.477, 5.262, -14.478], [-8.372, 4.778, -14.517], [-2.018, 2.875, -12.133], [-16.027, 4.246, -12.191], [-13.993, 2.827, -12.175], [-4.083, 4.192, -11.959], [-6.113, 2.843, -11.904], [-11.972, 4.22, -12.02], [-9.976, 2.84, -11.86], [-8.044, 4.313, -11.87], [-1.987, 1.42, -10.119], [-14.048, 1.431, -10.119], [0.017, 5.66, -10.144], [-6.008, 1.41, -9.946], [-4.001, 5.693, -10.021], [-10.053, 1.384, -9.935], [-12.059, 5.673, -10.042], [-8.024, 5.731, -9.917], [-1.98, 2.818, -8.064], [-14.066, 2.82, -8.062], [-5.994, 2.864, -7.991], [-10.059, 2.861, -7.994], [0.005, 4.274, -8.078], [-3.979, 4.258, -8.024], [-12.071, 4.258, -8.029], [-8.026, 4.235, -7.989], [-12.041, 0.0, -6.021], [-14.048, 1.419, -6.021], [-8.028, 0.0, -6.021], [-10.034, 1.419, -6.021], [-4.014, 0.0, -6.021], [-6.021, 1.419, -6.021], [0.0, 0.0, -6.021], [-2.007, 1.419, -6.021], [-10.034, 2.838, -4.014], [-12.041, 4.257, -4.014], [-6.021, 2.838, -4.014], [-8.028, 4.257, -4.014], [-2.007, 2.838, -4.014], [-4.014, 4.257, -4.014], [-14.048, 2.838, -4.014], [0.0, 4.257, -4.014], [-8.028, 0.0, -2.007], [-10.034, 1.419, -2.007], [-4.014, 0.0, -2.007], [-6.021, 1.419, -2.007], [0.0, 0.0, -2.007], [-2.007, 1.419, -2.007], [-12.041, 0.0, -2.007], [-14.048, 1.419, -2.007], [-6.021, 2.838, 0.0], [-8.028, 4.257, 0.0], [-2.007, 2.838, 0.0], [-4.014, 4.257, 0.0], [-14.048, 2.838, 0.0], [0.0, 4.257, 0.0], [-10.034, 2.838, 0.0], [-12.041, 4.257, 0.0], [-4.014, 0.0, 2.007], [-6.021, 1.419, 2.007], [0.0, 0.0, 2.007], [-2.007, 1.419, 2.007], [-12.041, 0.0, 2.007], [-14.048, 1.419, 2.007], [-8.028, 0.0, 2.007], [-10.034, 1.419, 2.007], [-2.007, 2.838, 4.014], [-4.014, 4.257, 4.014], [-14.048, 2.838, 4.014], [0.0, 4.257, 4.014], [-10.034, 2.838, 4.014], [-12.041, 4.257, 4.014], [-6.021, 2.838, 4.014], [-8.028, 4.257, 4.014], [0.0, 0.0, 6.021], [-2.007, 1.419, 6.021], [-12.041, 0.0, 6.021], [-14.048, 1.419, 6.021], [-8.028, 0.0, 6.021], [-10.034, 1.419, 6.021], [-4.014, 0.0, 6.021], [-6.021, 1.419, 6.021], [-4.017, 4.238, 7.994], [-16.028, 4.26, 8.034], [-8.063, 4.259, 8.029], [-12.048, 4.276, 8.084], [-1.984, 2.859, 7.999], [-6.048, 2.862, 7.997], [-14.032, 2.819, 8.068], [-10.063, 2.818, 8.068], [-4.02, 5.727, 9.93], [-16.042, 5.672, 10.052], [-1.993, 1.386, 9.948], [-8.042, 5.694, 10.029], [-6.035, 1.411, 9.957], [-12.062, 5.66, 10.154], [-14.052, 1.432, 10.13], [-10.058, 1.421, 10.127], [-4.003, 4.312, 11.89], [-2.07, 2.838, 11.88], [-0.075, 4.222, 12.036], [-5.935, 2.842, 11.919], [-7.962, 4.198, 11.972], [-14.111, 2.825, 12.193], [-12.074, 4.243, 12.203], [-10.023, 2.875, 12.146], [-3.688, 4.776, 14.543], [-0.575, 5.254, 14.504], [-2.479, 1.908, 14.407], [-5.48, 1.574, 14.26], [-7.704, 5.392, 14.326], [-14.418, 1.486, 14.58], [-12.09, 5.425, 14.696], [-9.863, 1.574, 14.514], [-2.194, 1.842, 17.31], [-5.811, 1.986, 17.111], [-8.879, 1.786, 17.261], [-12.09, 1.699, 17.887], [-15.161, 1.921, 17.378], [-4.501, 4.81, 17.484], [-7.722, 4.592, 17.155], [-10.949, 4.468, 17.292], [-13.992, 4.721, 17.83], [-0.933, 4.694, 17.503], [-4.066, 4.668, 20.394], [-7.266, 4.678, 20.106], [-10.632, 4.608, 20.554], [-13.794, 4.686, 20.769], [-0.896, 4.667, 20.53], [-6.011, 1.846, 20.104], [-9.173, 1.77, 20.305], [-12.548, 1.843, 20.769], [-15.742, 1.828, 20.468], [-2.858, 1.833, 20.333], [-5.81, 1.89, 23.051], [-8.872, 1.642, 23.542], [-12.073, 1.75, 23.715], [-15.298, 1.979, 23.374], [-2.802, 1.853, 23.356], [-7.698, 4.552, 22.994], [-10.92, 4.621, 23.591], [-13.988, 4.834, 23.752], [-1.536, 4.678, 23.546], [-4.63, 4.769, 23.479]]}}, {"contact_face": "(100)", "contact_strains_percent": [-3.5, -5.5], "area_angstrom2": 68.4, "formula": "Al39As40Sn35", "electron_barrier_eV": 0.81, "hole_barrier_eV": 1.19, "interface_energy_J_per_m2": 0.58, "k_mesh": [6, 2, 1], "largest_force_eV_per_angstrom": 0.296, "relaxation_settled": true, "thickest_mixed_layer_angstrom": 0.0, "contact_atoms": 35, "contact_atoms_over_3.6_angstrom_from_the_semiconductors": 23, "structure_from_the_learned_potential": {"lattice_angstrom": [[0.0, 5.676, 0.0], [-12.041, 0.0, 0.0], [5.889, -2.752, 41.766]], "species": ["Sn", "Sn", "Sn", "Sn", "Sn", "Sn", "Al", "As", "As", "Al", "Al", "As", "As", "As", "As", "Al", "Al", "Al", "Al", "Al", "Al", "As", "As", "As", "Al", "As", "Al", "As", "Al", "As", "Al", "As", "Al", "As", "Al", "As", "Al", "As", "Al", "As", "Al", "As", "Al", "As", "Al", "As", "Al", "As", "Al", "As", "Al", "As", "Al", "As", "Al", "As", "Al", "As", "Al", "As", "Al", "As", "Al", "As", "Al", "As", "As", "As", "As", "Al", "Al", "Al", "Al", "Al", "Al", "As", "As", "As", "As", "As", "As", "Al", "Al", "Al", "As", "Sn", "Sn", "Sn", "Sn", "Sn", "Sn", "Sn", "Sn", "Sn", "Sn", "Sn", "Sn", "Sn", "Sn", "Sn", "Sn", "Sn", "Sn", "Sn", "Sn", "Sn", "Sn", "Sn", "Sn", "Sn", "Sn", "Sn", "Sn", "Sn"], "cartesian_positions_angstrom": [[-6.497, 1.546, -14.496], [-8.314, 4.825, -14.617], [-4.087, 5.585, -14.416], [-1.735, 1.52, -14.295], [-9.729, 1.837, -14.425], [0.419, 5.252, -14.368], [-6.102, 2.847, -12.102], [-8.044, 4.305, -11.971], [-4.043, 4.212, -12.115], [-9.98, 2.839, -11.912], [-1.973, 2.877, -12.038], [0.059, 4.221, -11.938], [-6.004, 1.436, -10.078], [-10.023, 1.391, -9.972], [-2.022, 1.416, -10.058], [-8.001, 5.707, -9.991], [-4.026, 5.666, -10.092], [-12.043, 5.704, -9.998], [-6.002, 2.832, -8.033], [-10.031, 2.858, -8.001], [-2.022, 2.831, -8.028], [-8.008, 4.248, -8.022], [-4.013, 4.27, -8.058], [-12.054, 4.249, -8.025], [0.0, 0.0, -6.021], [-2.007, 1.419, -6.021], [-8.028, 0.0, -6.021], [-10.034, 1.419, -6.021], [-4.014, 0.0, -6.021], [-6.021, 1.419, -6.021], [-10.034, 2.838, -4.014], [0.0, 4.257, -4.014], [-6.021, 2.838, -4.014], [-8.028, 4.257, -4.014], [-2.007, 2.838, -4.014], [-4.014, 4.257, -4.014], [-8.028, 0.0, -2.007], [-10.034, 1.419, -2.007], [-4.014, 0.0, -2.007], [-6.021, 1.419, -2.007], [0.0, 0.0, -2.007], [-2.007, 1.419, -2.007], [-6.021, 2.838, 0.0], [-8.028, 4.257, 0.0], [-2.007, 2.838, 0.0], [-4.014, 4.257, 0.0], [-10.034, 2.838, 0.0], [-12.041, 4.257, 0.0], [-4.014, 0.0, 2.007], [-6.021, 1.419, 2.007], [0.0, 0.0, 2.007], [-2.007, 1.419, 2.007], [-8.028, 0.0, 2.007], [-10.034, 1.419, 2.007], [-2.007, 2.838, 4.014], [-4.014, 4.257, 4.014], [-10.034, 2.838, 4.014], [0.0, 4.257, 4.014], [-6.021, 2.838, 4.014], [-8.028, 4.257, 4.014], [0.0, 0.0, 6.021], [-2.007, 1.419, 6.021], [-8.028, 0.0, 6.021], [-10.034, 1.419, 6.021], [-4.014, 0.0, 6.021], [-6.021, 1.419, 6.021], [-4.019, 4.253, 8.036], [-12.046, 4.242, 8.019], [-8.024, 4.256, 8.044], [-6.02, 2.833, 8.029], [-10.032, 2.838, 8.017], [-2.017, 2.836, 8.02], [-4.022, 5.666, 10.038], [-8.016, 5.716, 10.021], [-0.016, 5.68, 9.993], [-6.008, 1.427, 10.067], [-10.045, 1.405, 10.026], [-2.022, 1.401, 10.036], [-8.026, 4.289, 12.007], [-4.015, 4.21, 12.032], [-0.043, 4.182, 11.944], [-6.05, 2.846, 12.078], [-10.016, 2.877, 11.979], [-2.04, 2.788, 12.049], [-2.009, 1.466, 14.136], [-4.025, 5.459, 14.391], [0.105, 5.577, 14.166], [-6.114, 1.682, 14.519], [-9.849, 1.755, 14.367], [-8.018, 5.271, 14.51], [-10.885, 1.878, 17.043], [-2.028, 1.904, 16.848], [-5.427, 2.008, 17.305], [-8.313, 1.78, 18.498], [-8.781, 4.573, 17.242], [0.166, 4.658, 16.959], [-2.989, 4.698, 17.106], [-5.888, 4.838, 18.145], [-0.18, 4.755, 19.869], [-3.232, 4.763, 20.12], [-6.242, 4.751, 21.019], [-9.287, 4.714, 20.552], [-9.156, 1.871, 21.405], [-0.066, 1.922, 20.657], [-3.158, 1.929, 20.934], [-6.116, 1.913, 21.755], [-0.596, 2.055, 23.495], [-3.602, 1.984, 23.868], [-6.736, 1.89, 24.646], [-9.85, 1.7, 24.714], [2.081, 4.568, 23.48], [-0.805, 4.904, 24.406], [-4.17, 4.83, 24.478], [-7.296, 4.757, 24.71]]}, "structure_relaxed_in_r2scan": {"lattice_angstrom": [[0.0, 5.676, 0.0], [-12.041, 0.0, 0.0], [6.272, -2.373, 41.18]], "species": ["Sn", "Sn", "Sn", "Sn", "Sn", "Sn", "Al", "As", "As", "Al", "Al", "As", "As", "As", "As", "Al", "Al", "Al", "Al", "Al", "Al", "As", "As", "As", "Al", "As", "Al", "As", "Al", "As", "Al", "As", "Al", "As", "Al", "As", "Al", "As", "Al", "As", "Al", "As", "Al", "As", "Al", "As", "Al", "As", "Al", "As", "Al", "As", "Al", "As", "Al", "As", "Al", "As", "Al", "As", "Al", "As", "Al", "As", "Al", "As", "As", "As", "As", "Al", "Al", "Al", "Al", "Al", "Al", "As", "As", "As", "As", "As", "As", "Al", "Al", "Al", "As", "Sn", "Sn", "Sn", "Sn", "Sn", "Sn", "Sn", "Sn", "Sn", "Sn", "Sn", "Sn", "Sn", "Sn", "Sn", "Sn", "Sn", "Sn", "Sn", "Sn", "Sn", "Sn", "Sn", "Sn", "Sn", "Sn", "Sn", "Sn", "Sn"], "cartesian_positions_angstrom": [[-6.548, 1.674, -14.504], [-8.316, 4.782, -14.662], [-4.129, 5.712, -14.285], [-1.606, 1.426, -14.358], [-9.709, 1.841, -14.467], [0.531, 5.051, -14.481], [-6.115, 2.863, -12.057], [-8.061, 4.32, -11.987], [-4.025, 4.183, -12.076], [-10.006, 2.864, -11.918], [-1.96, 2.803, -12.062], [0.026, 4.238, -11.965], [-6.004, 1.42, -10.061], [-10.037, 1.402, -9.977], [-2.027, 1.408, -10.038], [-8.02, 5.716, -10.002], [-4.019, 5.648, -10.077], [-12.048, 5.701, -10.011], [-6.008, 2.832, -8.038], [-10.037, 2.861, -8.009], [-2.02, 2.833, -8.031], [-8.015, 4.255, -8.027], [-4.015, 4.263, -8.04], [-12.055, 4.256, -8.025], [0.0, 0.0, -6.021], [-2.007, 1.419, -6.021], [-8.028, 0.0, -6.021], [-10.034, 1.419, -6.021], [-4.014, 0.0, -6.021], [-6.021, 1.419, -6.021], [-10.034, 2.838, -4.014], [0.0, 4.257, -4.014], [-6.021, 2.838, -4.014], [-8.028, 4.257, -4.014], [-2.007, 2.838, -4.014], [-4.014, 4.257, -4.014], [-8.028, 0.0, -2.007], [-10.034, 1.419, -2.007], [-4.014, 0.0, -2.007], [-6.021, 1.419, -2.007], [0.0, 0.0, -2.007], [-2.007, 1.419, -2.007], [-6.021, 2.838, 0.0], [-8.028, 4.257, 0.0], [-2.007, 2.838, 0.0], [-4.014, 4.257, 0.0], [-10.034, 2.838, 0.0], [-12.041, 4.257, 0.0], [-4.014, 0.0, 2.007], [-6.021, 1.419, 2.007], [0.0, 0.0, 2.007], [-2.007, 1.419, 2.007], [-8.028, 0.0, 2.007], [-10.034, 1.419, 2.007], [-2.007, 2.838, 4.014], [-4.014, 4.257, 4.014], [-10.034, 2.838, 4.014], [0.0, 4.257, 4.014], [-6.021, 2.838, 4.014], [-8.028, 4.257, 4.014], [0.0, 0.0, 6.021], [-2.007, 1.419, 6.021], [-8.028, 0.0, 6.021], [-10.034, 1.419, 6.021], [-4.014, 0.0, 6.021], [-6.021, 1.419, 6.021], [-4.017, 4.251, 8.021], [-12.041, 4.256, 8.024], [-8.028, 4.258, 8.03], [-6.024, 2.835, 8.036], [-10.035, 2.839, 8.032], [-2.007, 2.838, 8.027], [-4.023, 5.676, 10.019], [-8.028, 5.705, 10.022], [0.005, 5.683, 10.023], [-6.016, 1.424, 10.055], [-10.039, 1.425, 10.047], [-2.012, 1.396, 10.024], [-8.03, 4.332, 12.023], [-4.004, 4.177, 11.974], [-0.003, 4.19, 11.976], [-6.086, 2.866, 12.058], [-9.979, 2.87, 12.04], [-1.991, 2.797, 12.029], [-1.967, 1.533, 14.136], [-4.108, 5.69, 14.135], [0.058, 5.525, 14.267], [-6.267, 1.795, 14.534], [-9.83, 1.672, 14.46], [-7.989, 5.132, 14.663], [-10.769, 1.968, 17.175], [-1.938, 1.924, 16.872], [-5.15, 2.047, 17.23], [-7.831, 2.239, 18.741], [-9.554, 4.762, 17.467], [-0.471, 4.716, 17.074], [-3.675, 4.691, 16.819], [-6.578, 4.943, 17.535], [-0.699, 4.749, 20.132], [-3.658, 4.794, 19.733], [-6.498, 4.666, 20.518], [-9.674, 4.766, 20.454], [-9.232, 1.838, 21.696], [0.267, 1.914, 20.132], [-2.77, 1.965, 19.9], [-6.26, 1.762, 22.002], [-0.408, 1.885, 23.031], [-3.371, 1.94, 22.781], [-7.219, 1.383, 24.913], [-10.246, 1.363, 24.898], [2.343, 4.414, 23.395], [-0.661, 4.725, 23.713], [-3.672, 4.839, 23.851], [-6.662, 4.424, 23.597]]}}, {"contact_face": "(110)", "contact_strains_percent": [1.8, -3.5], "area_angstrom2": 91.1, "formula": "Al53As56Sn58", "electron_barrier_eV": 0.72, "hole_barrier_eV": 1.28, "interface_energy_J_per_m2": 0.73, "k_mesh": [4, 2, 1], "largest_force_eV_per_angstrom": 0.071, "relaxation_settled": true, "thickest_mixed_layer_angstrom": 0.1, "contact_atoms": 58, "contact_atoms_over_3.6_angstrom_from_the_semiconductors": 43, "structure_from_the_learned_potential": {"lattice_angstrom": [[-8.028, 0.0, 0.0], [-4.014, -11.353, 0.0], [-2.459, 4.796, 45.86]], "species": ["Sn", "Sn", "Sn", "Sn", "Sn", "Sn", "Sn", "Sn", "Sn", "Sn", "Sn", "Sn", "Sn", "Sn", "Sn", "As", "As", "As", "As", "Al", "Al", "Al", "Al", "Al", "Al", "Al", "Al", "As", "As", "As", "As", "As", "As", "As", "As", "Al", "Al", "Al", "Al", "Al", "Al", "Al", "Al", "As", "As", "As", "As", "Al", "As", "Al", "As", "Al", "As", "Al", "As", "Al", "As", "Al", "As", "Al", "As", "Al", "As", "Al", "As", "Al", "As", "Al", "As", "Al", "As", "Al", "As", "Al", "As", "Al", "As", "Al", "As", "Al", "As", "Al", "As", "Al", "As", "Al", "As", "Al", "As", "Al", "As", "Al", "As", "Al", "As", "Al", "As", "Al", "As", "Al", "As", "Al", "As", "As", "As", "As", "As", "Al", "Al", "Al", "Al", "Al", "Al", "Al", "As", "Al", "As", "As", "As", "As", "Al", "As", "As", "Sn", "Sn", "As", "Sn", "Sn", "Sn", "Sn", "Sn", "Sn", "Sn", "Sn", "Sn", "Sn", "Sn", "Sn", "Sn", "Sn", "Sn", "Sn", "Sn", "Sn", "Sn", "Sn", "Sn", "Sn", "Sn", "Sn", "Sn", "Sn", "Sn", "Sn", "Sn", "Sn", "Sn", "Sn", "Sn", "Sn", "Sn", "Sn", "Sn", "Sn", "Sn", "Sn", "Sn"], "cartesian_positions_angstrom": [[-3.661, -1.524, -19.375], [-3.75, -8.323, -19.13], [-7.86, -4.555, -18.369], [-8.443, -7.575, -19.272], [-9.284, -10.303, -18.297], [0.051, -0.12, -19.024], [-4.132, -4.731, -18.373], [-6.127, -9.434, -16.733], [-2.016, -3.465, -16.59], [-10.015, -8.509, -16.13], [-5.964, -3.049, -16.516], [-4.431, -6.982, -16.456], [-8.211, -1.234, -16.402], [-3.784, -1.137, -16.458], [-7.639, -6.911, -16.423], [-10.029, -9.988, -13.94], [-2.006, -4.353, -14.066], [-6.006, -9.868, -14.029], [-5.998, -4.21, -14.072], [-8.076, 0.026, -14.009], [-3.944, 0.043, -13.993], [-4.05, -5.708, -14.044], [-7.971, -5.663, -14.032], [-10.026, -8.505, -11.989], [-1.999, -2.865, -12.073], [-6.017, -8.483, -12.016], [-6.011, -2.816, -12.055], [-8.033, -1.438, -12.053], [-4.006, -7.099, -12.033], [-3.991, -1.439, -12.053], [-8.021, -7.089, -12.04], [-10.029, -9.951, -10.02], [-2.003, -4.258, -10.05], [-6.014, -4.249, -10.055], [-6.016, -9.939, -10.042], [-4.011, -5.669, -10.025], [-8.03, -0.01, -10.03], [-8.021, -5.665, -10.027], [-4.001, -0.008, -10.029], [-10.032, -8.513, -8.016], [-2.005, -2.839, -8.025], [-6.018, -2.84, -8.025], [-6.018, -8.515, -8.023], [-8.025, -1.426, -8.03], [-4.012, -7.097, -8.033], [-4.011, -1.426, -8.032], [-8.024, -7.096, -8.036], [-8.028, -5.676, -6.021], [-10.034, -9.934, -6.021], [-4.014, -5.676, -6.021], [-6.021, -9.934, -6.021], [-4.014, 0.0, -6.021], [-6.021, -4.257, -6.021], [0.0, 0.0, -6.021], [-2.007, -4.257, -6.021], [-6.021, -2.838, -4.014], [-8.028, -7.095, -4.014], [-2.007, -2.838, -4.014], [-4.014, -7.095, -4.014], [-6.021, -8.514, -4.014], [-4.014, -1.419, -4.014], [-10.034, -8.514, -4.014], [-8.028, -1.419, -4.014], [-4.014, 0.0, -2.007], [-6.021, -4.257, -2.007], [0.0, 0.0, -2.007], [-2.007, -4.257, -2.007], [-4.014, -5.676, -2.007], [-6.021, -9.934, -2.007], [-8.028, -5.676, -2.007], [-10.034, -9.934, -2.007], [-6.021, -8.514, 0.0], [-4.014, -1.419, 0.0], [-10.034, -8.514, 0.0], [-8.028, -1.419, 0.0], [-2.007, -2.838, 0.0], [-4.014, -7.095, 0.0], [-6.021, -2.838, 0.0], [-8.028, -7.095, 0.0], [-4.014, -5.676, 2.007], [-6.021, -9.934, 2.007], [-8.028, -5.676, 2.007], [-10.034, -9.934, 2.007], [0.0, 0.0, 2.007], [-2.007, -4.257, 2.007], [-4.014, 0.0, 2.007], [-6.021, -4.257, 2.007], [-2.007, -2.838, 4.014], [-4.014, -7.095, 4.014], [-6.021, -2.838, 4.014], [-8.028, -7.095, 4.014], [-10.034, -8.514, 4.014], [-8.028, -1.419, 4.014], [-6.021, -8.514, 4.014], [-4.014, -1.419, 4.014], [0.0, 0.0, 6.021], [-2.007, -4.257, 6.021], [-4.014, 0.0, 6.021], [-6.021, -4.257, 6.021], [-8.028, -5.676, 6.021], [-10.034, -9.934, 6.021], [-4.014, -5.676, 6.021], [-6.021, -9.934, 6.021], [-8.02, -7.114, 8.023], [-8.037, -1.41, 8.038], [-4.025, -1.429, 8.043], [-4.012, -7.09, 8.062], [-10.027, -8.5, 7.986], [-2.007, -2.821, 8.009], [-6.018, -8.516, 8.015], [-6.044, -2.85, 8.038], [-4.008, -5.583, 10.011], [-8.081, -5.73, 10.033], [-8.02, -0.016, 10.052], [-10.008, -9.985, 9.951], [-3.986, -0.079, 10.087], [-1.973, -4.222, 10.021], [-6.023, -9.94, 10.052], [-6.086, -4.278, 10.059], [-3.969, -1.649, 12.047], [-6.112, -2.88, 12.085], [-7.912, -1.219, 12.182], [-4.01, -6.728, 12.186], [-10.134, -8.544, 12.152], [-6.091, -8.327, 12.186], [-8.173, -6.771, 12.276], [-1.826, -3.194, 12.533], [-10.85, -10.714, 13.936], [-4.154, -0.221, 14.245], [-6.14, -9.653, 14.662], [-6.598, -4.105, 14.565], [-2.626, -5.654, 14.548], [-8.188, -5.862, 16.328], [-4.336, -4.14, 16.359], [-7.973, -2.451, 16.618], [-4.179, -10.799, 16.5], [-4.132, -7.591, 16.472], [-8.083, -8.765, 16.606], [-3.994, -1.314, 16.852], [-6.219, -0.821, 18.642], [-6.425, -10.56, 18.553], [-10.381, -9.059, 18.426], [-6.355, -4.213, 18.554], [-2.039, -2.585, 18.697], [-6.216, -7.303, 18.537], [-2.385, -5.636, 18.358], [-8.392, -1.034, 20.771], [-4.324, 0.441, 20.862], [-4.407, -9.269, 20.689], [-8.415, -4.532, 20.7], [-4.468, -2.766, 20.532], [-8.536, -7.615, 20.494], [-4.311, -6.007, 20.732], [-6.545, -2.541, 22.662], [-2.518, -0.781, 22.913], [-10.462, -10.449, 22.915], [-6.613, -5.787, 22.697], [-2.467, -3.77, 22.623], [-6.604, -8.831, 22.653], [-10.55, -7.396, 22.793], [-8.529, -3.098, 24.916], [-4.834, -1.317, 24.894], [-0.453, 0.015, 24.979], [-8.638, -6.057, 24.86], [-4.298, -5.178, 24.428], [-8.128, -9.785, 25.108], [-4.674, -8.288, 25.015]]}, "structure_relaxed_in_r2scan": {"lattice_angstrom": [[-8.028, 0.0, 0.0], [-4.014, -11.353, 0.0], [-2.523, 4.772, 45.849]], "species": ["Sn", "Sn", "Sn", "Sn", "Sn", "Sn", "Sn", "Sn", "Sn", "Sn", "Sn", "Sn", "Sn", "Sn", "Sn", "As", "As", "As", "As", "Al", "Al", "Al", "Al", "Al", "Al", "Al", "Al", "As", "As", "As", "As", "As", "As", "As", "As", "Al", "Al", "Al", "Al", "Al", "Al", "Al", "Al", "As", "As", "As", "As", "Al", "As", "Al", "As", "Al", "As", "Al", "As", "Al", "As", "Al", "As", "Al", "As", "Al", "As", "Al", "As", "Al", "As", "Al", "As", "Al", "As", "Al", "As", "Al", "As", "Al", "As", "Al", "As", "Al", "As", "Al", "As", "Al", "As", "Al", "As", "Al", "As", "Al", "As", "Al", "As", "Al", "As", "Al", "As", "Al", "As", "Al", "As", "Al", "As", "As", "As", "As", "As", "Al", "Al", "Al", "Al", "Al", "Al", "Al", "As", "Al", "As", "As", "As", "As", "Al", "As", "As", "Sn", "Sn", "As", "Sn", "Sn", "Sn", "Sn", "Sn", "Sn", "Sn", "Sn", "Sn", "Sn", "Sn", "Sn", "Sn", "Sn", "Sn", "Sn", "Sn", "Sn", "Sn", "Sn", "Sn", "Sn", "Sn", "Sn", "Sn", "Sn", "Sn", "Sn", "Sn", "Sn", "Sn", "Sn", "Sn", "Sn", "Sn", "Sn", "Sn", "Sn", "Sn", "Sn", "Sn"], "cartesian_positions_angstrom": [[-3.676, -1.539, -19.372], [-4.037, -8.57, -18.832], [-7.872, -4.523, -18.344], [-8.419, -7.498, -19.26], [-9.316, -10.233, -18.373], [0.093, -0.328, -19.024], [-3.991, -4.735, -18.427], [-6.299, -9.448, -16.85], [-1.997, -3.454, -16.541], [-10.046, -8.416, -16.173], [-5.933, -3.096, -16.55], [-4.484, -6.874, -16.439], [-8.153, -1.292, -16.358], [-3.768, -1.177, -16.468], [-7.618, -6.883, -16.396], [-10.024, -9.958, -13.991], [-2.002, -4.381, -14.032], [-6.0, -9.838, -14.085], [-5.999, -4.189, -14.054], [-8.072, 0.06, -14.036], [-3.941, 0.063, -14.02], [-4.066, -5.698, -14.002], [-7.956, -5.663, -14.0], [-10.02, -8.513, -12.016], [-2.0, -2.848, -12.083], [-6.017, -8.504, -12.038], [-6.012, -2.788, -12.055], [-8.036, -1.414, -12.065], [-4.009, -7.115, -12.017], [-3.99, -1.413, -12.06], [-8.012, -7.101, -12.02], [-10.029, -9.946, -10.024], [-2.002, -4.249, -10.053], [-6.016, -4.241, -10.057], [-6.016, -9.937, -10.039], [-4.01, -5.664, -10.034], [-8.031, -0.007, -10.042], [-8.021, -5.663, -10.032], [-4.0, -0.004, -10.037], [-10.032, -8.514, -8.026], [-2.005, -2.839, -8.034], [-6.018, -2.839, -8.033], [-6.018, -8.514, -8.031], [-8.026, -1.42, -8.03], [-4.012, -7.091, -8.03], [-4.011, -1.421, -8.029], [-8.024, -7.091, -8.029], [-8.028, -5.676, -6.021], [-10.034, -9.934, -6.021], [-4.014, -5.676, -6.021], [-6.021, -9.934, -6.021], [-4.014, 0.0, -6.021], [-6.021, -4.257, -6.021], [0.0, 0.0, -6.021], [-2.007, -4.257, -6.021], [-6.021, -2.838, -4.014], [-8.028, -7.095, -4.014], [-2.007, -2.838, -4.014], [-4.014, -7.095, -4.014], [-6.021, -8.514, -4.014], [-4.014, -1.419, -4.014], [-10.034, -8.514, -4.014], [-8.028, -1.419, -4.014], [-4.014, 0.0, -2.007], [-6.021, -4.257, -2.007], [0.0, 0.0, -2.007], [-2.007, -4.257, -2.007], [-4.014, -5.676, -2.007], [-6.021, -9.934, -2.007], [-8.028, -5.676, -2.007], [-10.034, -9.934, -2.007], [-6.021, -8.514, 0.0], [-4.014, -1.419, 0.0], [-10.034, -8.514, 0.0], [-8.028, -1.419, 0.0], [-2.007, -2.838, 0.0], [-4.014, -7.095, 0.0], [-6.021, -2.838, 0.0], [-8.028, -7.095, 0.0], [-4.014, -5.676, 2.007], [-6.021, -9.934, 2.007], [-8.028, -5.676, 2.007], [-10.034, -9.934, 2.007], [0.0, 0.0, 2.007], [-2.007, -4.257, 2.007], [-4.014, 0.0, 2.007], [-6.021, -4.257, 2.007], [-2.007, -2.838, 4.014], [-4.014, -7.095, 4.014], [-6.021, -2.838, 4.014], [-8.028, -7.095, 4.014], [-10.034, -8.514, 4.014], [-8.028, -1.419, 4.014], [-6.021, -8.514, 4.014], [-4.014, -1.419, 4.014], [0.0, 0.0, 6.021], [-2.007, -4.257, 6.021], [-4.014, 0.0, 6.021], [-6.021, -4.257, 6.021], [-8.028, -5.676, 6.021], [-10.034, -9.934, 6.021], [-4.014, -5.676, 6.021], [-6.021, -9.934, 6.021], [-8.014, -7.104, 8.02], [-8.027, -1.416, 8.023], [-4.018, -1.434, 8.029], [-4.012, -7.086, 8.055], [-10.022, -8.492, 7.991], [-1.999, -2.83, 8.025], [-6.017, -8.518, 8.026], [-6.035, -2.855, 8.049], [-3.986, -5.596, 10.025], [-8.074, -5.742, 10.054], [-8.001, -0.023, 10.04], [-9.995, -9.988, 9.93], [-3.986, -0.092, 10.084], [-1.96, -4.222, 10.024], [-6.015, -9.968, 10.027], [-6.073, -4.292, 10.052], [-3.966, -1.661, 12.03], [-6.104, -2.887, 12.077], [-7.911, -1.232, 12.154], [-4.0, -6.76, 12.183], [-10.1, -8.57, 12.153], [-6.071, -8.366, 12.173], [-8.147, -6.787, 12.293], [-1.805, -3.186, 12.559], [-10.931, -10.726, 13.925], [-4.204, -0.198, 14.206], [-6.145, -9.67, 14.668], [-6.645, -4.105, 14.562], [-2.688, -5.824, 14.628], [-8.187, -5.895, 16.358], [-4.348, -4.108, 16.313], [-8.033, -2.452, 16.586], [-4.242, -10.831, 16.53], [-4.018, -7.71, 16.54], [-8.14, -8.792, 16.589], [-3.943, -1.276, 16.851], [-6.238, -0.821, 18.608], [-6.457, -10.486, 18.588], [-10.307, -9.103, 18.587], [-6.38, -4.18, 18.505], [-2.021, -2.573, 18.75], [-6.179, -7.286, 18.496], [-2.451, -5.558, 18.351], [-8.383, -1.044, 20.862], [-4.351, 0.436, 20.88], [-4.428, -9.305, 20.739], [-8.416, -4.519, 20.727], [-4.508, -2.747, 20.535], [-8.548, -7.527, 20.433], [-4.344, -6.056, 20.748], [-6.514, -2.505, 22.74], [-2.516, -0.672, 22.959], [-10.489, -10.33, 22.971], [-6.569, -5.651, 22.768], [-2.475, -3.607, 22.578], [-6.685, -8.693, 22.556], [-10.434, -7.325, 22.738], [-8.586, -3.101, 24.92], [-4.909, -1.258, 25.007], [-0.462, -0.004, 25.06], [-8.634, -6.067, 24.982], [-4.114, -5.305, 24.321], [-8.109, -9.735, 25.069], [-4.696, -8.326, 24.924]]}}], "notes_on_the_results": {"notes": ["the search could add or remove atoms at the chemical potentials given, as if from a reservoir, and the interface energy includes what that gained; had the two crystals been their only source, with pure elements left over, the same cells would give 0.75 J/m², or less if those elements reacted in turn", "in cell 1 the thin contact has sheared, changed its structure or lost its order, as most atoms in its middle have left its crystal's sites, and the interface energy includes what that gained"]}, "run_times": ["structure search with the learned potential PET-MAD, 5 runs (114 to 213 atoms): 478 to 1,227 s each on 16 vCPUs (AMD EPYC).", "r²SCAN relaxation in our DFT code (188 atoms): 177 s on 60 vCPUs (Intel Xeon).", "r²SCAN single point in our DFT code (188 atoms): 477 s on 60 vCPUs (Intel Xeon).", "r²SCAN relaxation in our DFT code, 3 runs (114 to 167 atoms): 189 to 539 s each on 16 vCPUs (AMD EPYC, Intel Xeon).", "r²SCAN single point in our DFT code, 2 runs (114 to 150 atoms): 115 to 317 s each on 16 vCPUs (AMD EPYC).", "r²SCAN single point in our DFT code (167 atoms): 94 s on 60 vCPUs (AMD EPYC)."]}